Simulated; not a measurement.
{"formula": "Rb2Pu3O8(SeO3)2", "space_group": "P-1", "property": "refractive index and optical absorption", "method": {"name": "r²SCAN by independent particles, moved to HSE06's gap, without excitons, local fields, phonons or spin–orbit coupling", "program": "dft", "known_error": "We have no test on magnets, and in our tests on 54 other crystals with direct gaps over 1.2 eV, it missed the refractive index measured below the gap by 3% on average."}, "notes": ["Spin–orbit coupling, which is left out, splits a partly filled f shell, and may change the gap and this spectrum markedly.", "The onsets share the error of HSE06's gap. We have no test on such magnets, and in our tests on four magnetic dioxides of actinides HSE06 missed the measured gap by 0.3 eV on average.", "The remaining notes are on the crystal's structure and ground state.", "A partly filled 5f shell has several states in r²SCAN, and a calculation can end in one that is up to 0.1 eV per atom above the lowest, with another gap and another ranking of the magnetic orders.", "r²SCAN puts the filled 5f levels of plutonium too high and the empty ones too low, so the real gap may be much wider than r²SCAN's, as it was by 1.5 to 2 eV in our tests of three dioxides.", "r²SCAN can choose the wrong magnetic order, or give one to a crystal that really has none."], "caution": "Some of these results are doubtful; see the notes after them.", "structure": {"cell": {"a": 6.941, "b": 7.173, "c": 8.452, "alpha": 108.56, "beta": 100.35, "gamma": 101.68}, "sites": [["Rb", "2i", 0.2825, 0.6427, 0.1776], ["Pu", "1a", 0, 0, 0], ["Pu", "2i", 0.4055, 0.8096, 0.7776], ["Se", "2i", 0.1498, 0.3131, 0.4342], ["O", "2i", 0.0392, 0.7114, 0.7395], ["O", "2i", 0.0677, 0.2043, 0.9266], ["O", "2i", 0.2805, 0.5612, 0.4908], ["O", "2i", 0.3127, 0.9667, 0.016], ["O", "2i", 0.2787, 0.1787, 0.3105], ["O", "2i", 0.3735, 0.0003, 0.6932], ["O", "2i", 0.4295, 0.61, 0.8543]], "relaxed_in": "r²SCAN", "starting_structure": "a guess, made by putting other elements into another crystal's structure, and relaxing or resizing it with learned potentials"}, "values": {"refractive_index_at_long_wavelengths": 1.89, "electronic_permittivity": 3.56, "refractive_index_at_589_nm": 1.96, "refractive_index_at_589_nm_by_polarisation": {"at 8° from c": 1.9, "at 45° from b": 1.97, "at 23° from a": 2.03}, "birefringence_at_long_wavelengths": 0.107, "birefringence_at_589_nm": 0.132, "abbe_number": 11, "onset_of_direct_absorption_at_1_per_μm_eV": 2.83, "onset_above_band_gap_eV": 0.12, "onset_of_direct_absorption_at_10_per_μm_eV": 2.98, "direct_absorption_at_589_nm_per_μm": 0, "efficiency_of_an_ideal_solar_cell_0.5_μm_thick_by_direct_absorption_percent": 6.2}, "ground_state": {"method": "r²SCAN", "program": "dft", "energy_above_hull_meV_per_atom": 0, "magnetic_order": "ferromagnetic", "kind_of_order_is_decided_in_this_method": false}, "notes_on_the_results": {"notes": ["Every transition is moved up by 1.63 eV, which makes the least direct gap 2.78 eV, as in HSE06. The band gap in HSE06 is 2.71 eV, and without phonons nothing is absorbed between the two.", "The transition across r²SCAN's least direct gap, at Γ, is forbidden or nearly so: its Kane energy 2|p|²/m is under 0.01 eV. No transition at that point up to 3.0 eV higher has a mean Kane energy of 1 eV.", "Some polarisation reaches 1 per μm at 2.79 eV, and at 3.88 eV all of them do, a spread of 1.09 eV. The first polarisation lies at 44° from c and the last at 18° from b, 82° apart. In between, the strongest absorption falls back to 1.2 per μm, at 2.89 eV.", "Up to 10 eV, the mean ε₂, smoothed by 0.1 eV, has peaks of 1.1 at 3.2 eV, 1.9 at 4.2 eV and 3.5 at 7.5 eV.", "Sunlight (AM1.5G) offers 3.9 mA/cm² above the band gap of 2.71 eV, of which a film 500 nm thick on a mirror, with no reflection at its front, absorbs 2.8 by direct transitions. With only the radiative loss of a perfect absorber with that gap, a film's efficiency would be 6.2%. That is as uncertain as the absorption near the edge.", "The shift exceeds the gap that it corrects, so the strength of the absorption near the edge is uncertain. Where that absorption is strong, the index is uncertain too, even at long wavelengths. In a magnet one shift for all transitions is crude, and those within an ion's own shell, which colour many such crystals, are missing. Local fields, which are strong in a molecule or a molecular ion, would lower the index most along its bonds, and can halve the birefringence. With Pu, spin–orbit coupling could lower the edge by anything from almost nothing to about 1.2 eV, and no value from this spectrum is corrected for that. If p, d or f levels of Pu form a band edge, spin–orbit coupling mixes them, which can brighten a weak or forbidden transition, though not one that parity forbids, and can shrink the spread between polarisations. r²SCAN misplaces the f levels of Pu, so the transitions from or to them are unreliable.", "The remaining notes are on the crystal's structure and ground state.", "The crystal's relaxation moved far from the starting structure.", "The ground state's moments on plutonium are the spins alone, without the orbital moments that spin–orbit coupling brings. The real moments on plutonium, and their order, may be quite different, or they may vanish.", "The magnetic order is undecided, since the lowest states are too close to rank with confidence.", "The gap depends on the order: in r²SCAN and on the same k-points, another state, with opposed spins and no net moment, has a gap that is 0.05 eV wider."]}, "run_times": {"this_property": ["HSE06 single point with band energies, 2 runs (21 atoms, 3×3×3 k-mesh, bands at 7 k-points, spin-polarised): 15 to 17 min each on 16 vCPUs (Intel Xeon).", "PBEsol+U single point, 2 runs (21 atoms, 8 k-points, spin-polarised): 45 s to 4.5 min each on 4 vCPUs (Intel Xeon).", "PBEsol+U search for the lowest filling of the orbitals (21 atoms, 8 k-points, spin-polarised, light settings): 7.0 min on 4 vCPUs (Intel Xeon).", "r²SCAN single point with independent-particle optics, 2 runs (21 atoms, 120 k-points, spin-polarised): 4.9 min (1 k-point for the optics, 65 empty bands) and 35 min (111 empty bands, k·p interpolation between the k-points) on 16 vCPUs (Intel Xeon).", "Together these used 20 vCPU-hours."]}}